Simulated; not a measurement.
{"formula": "YbHfRh2", "space_group": "P4/mmm", "property": "orbital make-up of the electronic states", "method": {"name": "r²SCAN, with Löwdin's projections of the states", "program": "our DFT code", "known_error": "In our tests on 61 crystals, our DFT code and VASP agreed within 0.05 eV on a centre and 1 point on a share nine times in ten, but another choice of orbitals often changes a share by 10 to 60% of itself, and typically moves a centre by 0.1 eV, or by 0.3 for an early metal's d and 0.7 for a metal's p."}, "notes": ["Our DFT code projects the states on free atoms' orbitals, made orthogonal by Löwdin's method, and our own script averages over energy, so counts and shares are approximate.", "A shell's centre is the mean energy of the middle 80% of its filled states, over all its element's atoms, and its marks are the means around their 10% and 90% points. Its count includes its share of the bonds, so a formally empty shell has one too.", "Energies are from the Fermi level, and states are counted down to −12 eV, or −17 for Yb 5d and Hf 5d. A shell may have gaps between its marks, so its centre is a mean and needn't be a level. Weight in a distant band can pull a mark far out, and the centre too.", "Densities of states are of both spins, and are converged to about 5%, except beside narrow peaks and in dips. Those at the Fermi level are averaged over about 0.1 eV, so beside a steep edge they take in its tail.", "The rest of the states lies in shells that aren't named, such as most elements' outer s, or in no orbital, as between the atoms. Most metals' empty p shells aren't projected on, so their neighbours' counts and shares take in part of that weight.", "The d shell of Yb is wide enough to take in part of the neighbours' states, so its weight in the filled states and at the Fermi level can be too high.", "These states are calculated without spin–orbit coupling, which would split Hf 5d and Yb 4f.", "The remaining notes are on the crystal's structure and ground state.", "r²SCAN binds trivalent Yb too weakly, by about 0.6 eV for each Yb atom beyond its usual error, and divalent YbCl₂ by 0.4, in our tests against measurement. It also puts Yb's filled 4f levels too high, which narrows the gap of a compound of divalent Yb or closes it."], "caution": "The crystal's structure or ground state is in some doubt; see the notes after the results.", "values": {"filled_shells": {"Yb 5d": {"electrons_per_atom": 1.9, "centre_eV": -2.67, "lower_mark_eV": -4.7, "upper_mark_eV": -0.7}, "Yb 4f": {"electrons_per_atom": 13.6, "centre_eV": -0.72, "lower_mark_eV": -1.1, "upper_mark_eV": -0.3}, "Hf 5d": {"electrons_per_atom": 2.8, "centre_eV": -3.31, "lower_mark_eV": -4.7, "upper_mark_eV": -0.9}, "Rh 4d": {"electrons_per_atom": 8.3, "centre_eV": -2.93, "lower_mark_eV": -4.3, "upper_mark_eV": -1.6}}, "states_at_the_fermi_level_per_eV_per_atom": 1.29, "mean_states_per_eV_per_atom_in_ranges_from_the_fermi_level": {"−1.5 to 0 eV": 2.64, "−0.3 to 0 eV": 0.97, "0 to 0.3 eV": 0.74, "0 to 1.5 eV": 0.76}, "shares_at_the_fermi_level_percent": {"Yb 4f": 68, "Rh 4d": 14, "Hf 5d": 7, "Yb 5d": 5, "the rest": 6}, "states_at_the_fermi_level_per_eV_per_atom_of_its_element": {"Yb 5d": 0.28, "Yb 4f": 3.53, "Hf 5d": 0.34, "Rh 4d": 0.37}}, "structure": {"cell": {"a": 3.246, "c": 6.939}, "sites": [["Yb", "1a", 0, 0, 0], ["Hf", "1b", 0, 0, 0.5], ["Rh", "2h", 0.5, 0.5, 0.2795]], "relaxed_in": "r²SCAN", "starting_structure": "a guess, made by putting other elements into another crystal's structure, and relaxing or resizing it with learned potentials"}, "ground_state": {"method": "r²SCAN", "program": "our DFT code", "energy_above_hull_meV_per_atom": 0, "magnetic_order": "ferromagnetic", "kind_of_order_is_decided_in_this_method": false}, "notes_on_the_results": {"notes": ["Within 1.5 eV of the Fermi level the density of states, per eV and atom and averaged over about 0.1 eV, is highest (8.50) at −0.75 eV. It stays above half of that from −0.93 to −0.63 eV. Within 1.5 eV of the Fermi level it is lowest (0.59) at +0.20 eV.", "The remaining notes are on the crystal's structure and ground state.", "The magnetic order is undecided, since the lowest states are too close to rank with confidence. DFT often gives a metal weak moments that the real one lacks, so this one's may not be real.", "Spin–orbit coupling takes the ground state's density of states at the Fermi level from 1.29 to 1.67 per eV per atom. So large a change may come from a sharp peak, and is then unreliable.", "Spin–orbit coupling takes the ground state's largest spin moment from 0.35 to 0.22 μB."]}, "run_times": {"this_property": ["Our DFT code, r²SCAN single point with density of states (4 atoms, 605 k-points, 4,000-point k-mesh for the density of states, spin-polarised): 45 s on 4 vCPUs (AMD EPYC)."]}}